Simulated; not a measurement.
{"material": "amorphous SiO₂/largely crystalline HfO₂ with an oxide layer of 50% Be and 50% Ra", "family": "dipole layers between amorphous silica and largely crystalline hafnia", "design": {"dopant": "Ra", "codopant": "Be", "share": 50}, "added_cations_1e14_per_cm2": {"Be": 3.63, "Ra": 3.63}, "method": "Learned potentials made this structure. NEP89 quenched the two films, and PET-MAD relaxed them, and then, with every mass set to 25 u, melted the middle of the stack at 5000 K, held it at 3200 K for 4.5 ps, cooled it to 1400 K in 9 ps and then to 100 K, and relaxed it. r²SCAN at 500 eV (PAW, Γ point, dipole correction) then relaxed it for up to 12 steps, towards 0.12 eV/Å. Atoms tagged 0 stayed where the potentials put them, and those tagged 2 moved as one body. The undoped stacks' and crystalline oxides' values were calculated beforehand in the DFT code, with the same PAW files. A threshold shift is the vacuum step of a blank, which is the same stack with a layer of HfO₂, less this stack's.", "check_against_measurements": "This method missed its check: for six elements, differences between mean shifts were 0.32 V off, where 0.25 was allowed and predicting no change gives 0.44. That supports a large change's direction, and not its size. The other quantities are unchecked. No measured shift was compared for Be. No measured shift was compared for Ra.", "limits": "There is no silicon channel, gate metal or fixed charge, and the layer was put at the interface by hand. The potentials have no explicit long-range electrostatics. PET-MAD's energies favour large dipoles more than r²SCAN's do, so it probably exaggerates differences between layers. The slab's free faces can set its gap. The melt's height is fixed by an assumed volume for each oxide, which the added thickness mostly repeats.", "note": "This is one small glass. Its step scatters from glass to glass by 0.6 to 1.2 V, depending on the layer, so only the mean of many is a prediction. A state's shares are as the DFT code divides it among the atoms, and another division would give other shares.", "zero_of_the_shifts": "The blank only adds HfO₂ to HfO₂, which should shift nothing, yet its vacuum step lies 0.26 ± 0.05 V from that of the stack with no layer, for an unknown cause. So the zero of these shifts is unsure by about that much, and those from the blank were mostly more negative than the measured ones.", "threshold_shift_of_all_cells_V": {"mean": -0.628, "standard_error": 0.077, "cells": 128, "mean_from_the_stack_with_no_layer": -0.363}, "r2SCAN": {"vacuum_step_hafnia_less_silica_eV": -0.789, "slab_gap_eV": 3.465, "highest_filled_state_shares": {"Si": 0.0, "O": 0.94, "Hf": 0.03, "Ra": 0.02, "Be": 0.01}, "lowest_empty_state_shares": {"Si": 0.0, "O": 0.41, "Hf": 0.58, "Ra": 0.0, "Be": 0.0}, "threshold_shift_V": -0.691, "largest_force_left_eV_per_angstrom": 0.085, "dopants": {"Be": {"effective_coordination_number": 2.87, "oxygen_bond_angstrom": 1.563, "share_of_its_oxygens_on_Si": 0.5, "share_of_its_oxygens_on_Hf": 0.5}, "Ra": {"effective_coordination_number": 6.51, "oxygen_bond_angstrom": 2.829, "share_of_its_oxygens_on_Si": 0.33, "share_of_its_oxygens_on_Hf": 0.75}}, "Si_O_Si_bridges": 44, "oxygens_on_one_Si": 8, "O_O_bonds": 0}, "structure_from_the_learned_potentials": {"cell_angstrom": [10.5, 10.5, 29.0], "elements": "Si O Si O O O O O O Si O O Si O O O Si O O O Si O O O Si O O O O O Si O Si Si Si Si Si Si O O O O O Si Si O O O Si O O Si O Si Si O O Si O Si O O O O Si O O O O O Si O O Hf O O O O O O O O Hf Hf O Hf O O Hf O O O O O O O O O Hf Hf Hf Hf Hf Hf Hf O Hf O O O O O Hf Hf Hf Hf O O O Hf O O O Hf O O O Hf O O O O O Hf Hf O O O O Hf O Hf O O Ra Be O O O O Be Ra Be Ra O O Be O O Ra", "tags": "0010100110000100011111110000010100001110001101101101011001100100011011102112212211121121212121122212121112211112112122112222112222121221121212211111111111111111", "positions_angstrom": [[4.132, 8.754, 6.021], [2.688, 8.373, 5.32], [10.385, 7.203, 13.34], [7.721, 10.191, 6.383], [9.194, 7.628, 12.309], [3.812, 10.216, 6.629], [1.936, 1.716, 6.14], [4.15, 2.871, 10.442], [3.029, 8.775, 12.72], [5.612, 3.394, 6.733], [0.353, 2.418, 8.23], [10.269, 0.332, 6.736], [8.254, 7.881, 8.557], [9.185, 2.481, 10.427], [8.756, 3.938, 7.992], [3.432, 5.638, 8.44], [9.342, 2.672, 8.823], [1.983, 1.527, 10.937], [0.928, 6.215, 12.546], [4.324, 0.34, 10.335], [4.072, 8.108, 11.677], [5.278, 5.175, 10.456], [7.034, 0.564, 10.801], [1.311, 6.246, 9.907], [0.407, 1.832, 6.691], [3.043, 1.366, 8.409], [9.001, 9.326, 8.54], [4.945, 4.82, 6.31], [0.233, 7.231, 5.641], [0.677, 8.574, 13.749], [9.237, 6.753, 6.08], [3.42, 7.758, 10.193], [8.638, 3.799, 6.365], [2.546, 6.866, 9.064], [3.883, 5.871, 6.885], [1.753, 7.31, 6.167], [0.643, 5.439, 11.126], [5.54, 0.214, 11.386], [5.33, 1.372, 12.586], [9.83, 2.774, 5.864], [2.514, 5.866, 5.989], [5.71, 3.415, 8.338], [1.244, 3.972, 11.234], [1.637, 2.643, 12.134], [7.04, 8.724, 6.163], [6.752, 3.162, 10.649], [9.902, 6.472, 14.67], [8.46, 1.379, 8.345], [5.459, 3.686, 9.876], [6.666, 0.31, 17.45], [4.424, 7.41, 6.909], [8.418, 6.573, 11.341], [5.634, 8.903, 5.359], [5.608, 5.508, 12.019], [7.779, 2.023, 11.128], [9.16, 6.843, 7.702], [8.917, 5.226, 5.652], [3.28, 1.517, 9.984], [7.908, 7.356, 10.028], [3.354, 1.25, 6.841], [6.888, 8.104, 7.685], [9.519, 5.444, 10.934], [7.098, 3.296, 6.068], [4.581, 2.198, 6.329], [8.854, 0.055, 7.495], [2.28, 10.403, 14.782], [5.391, 9.133, 11.764], [1.863, 7.658, 7.786], [7.166, 5.928, 12.137], [4.65, 6.756, 12.394], [2.26, 8.91, 14.163], [8.114, 7.74, 5.417], [9.195, 1.547, 23.626], [3.628, 10.138, 19.36], [5.339, 5.484, 19.434], [6.386, 1.544, 23.676], [9.196, 5.049, 23.624], [3.018, 2.933, 12.938], [1.456, 3.296, 21.865], [3.951, 8.545, 23.627], [6.187, 3.284, 18.278], [8.04, 5.071, 19.876], [4.938, 4.908, 17.138], [10.49, 10.294, 23.253], [8.688, 2.725, 17.304], [4.783, 2.906, 19.681], [3.946, 1.552, 23.622], [3.628, 3.547, 18.174], [7.824, 1.546, 22.153], [1.476, 10.222, 18.819], [3.987, 6.795, 21.668], [9.019, 10.031, 18.708], [9.202, 8.547, 23.627], [1.473, 2.206, 17.142], [5.271, 4.197, 12.982], [3.943, 5.049, 23.628], [6.385, 5.045, 23.678], [3.981, 3.302, 21.667], [6.926, 2.166, 16.671], [5.24, 6.796, 23.253], [7.051, 10.301, 19.299], [2.575, 5.047, 22.151], [8.908, 3.296, 19.208], [7.104, 6.685, 18.984], [9.648, 7.892, 16.214], [6.706, 3.296, 21.864], [10.493, 6.796, 23.249], [6.207, 6.452, 17.187], [5.954, 3.717, 15.693], [6.898, 1.214, 14.903], [7.944, 1.545, 20.048], [9.232, 3.295, 21.67], [3.85, 6.81, 19.51], [1.696, 3.222, 18.917], [7.823, 5.046, 22.153], [1.779, 0.253, 16.769], [9.235, 10.294, 21.669], [1.137, 5.046, 23.674], [5.068, 8.582, 19.161], [10.355, 0.177, 19.845], [1.136, 1.545, 23.68], [6.392, 8.547, 23.679], [6.71, 10.295, 21.861], [5.236, 3.296, 23.251], [0.175, 9.644, 16.401], [0.94, 6.921, 16.815], [6.711, 6.797, 21.866], [5.243, 10.294, 23.251], [1.459, 10.296, 21.865], [3.986, 10.293, 21.67], [7.551, 8.414, 20.041], [9.236, 6.797, 21.667], [2.519, 5.126, 20.019], [2.578, 8.547, 22.153], [2.572, 1.546, 22.154], [2.862, 1.756, 19.99], [2.64, 8.415, 20.088], [1.462, 6.798, 21.859], [8.67, 7.146, 17.796], [10.486, 3.295, 23.253], [5.276, 0.972, 19.65], [7.828, 8.546, 22.154], [1.143, 8.544, 23.676], [0.08, 2.081, 19.645], [1.302, 4.274, 15.173], [2.408, 7.128, 16.527], [7.914, 2.041, 12.714], [0.531, 2.35, 13.229], [8.264, 8.781, 15.176], [3.621, 10.301, 17.392], [4.437, 2.814, 12.464], [9.532, 0.41, 14.185], [6.655, 1.644, 13.502], [0.262, 6.866, 19.341], [0.074, 4.372, 18.689], [2.868, 7.878, 15.239], [4.986, 4.264, 14.598], [3.895, 4.972, 15.381], [3.429, 6.493, 17.577], [5.728, 8.843, 15.715]]}, "structure_after_r2SCAN": {"cell_angstrom": [10.5, 10.5, 29.0], "elements": "Si O Si O O O O O O Si O O Si O O O Si O O O Si O O O Si O O O O O Si O Si Si Si Si Si Si O O O O O Si Si O O O Si O O Si O Si Si O O Si O Si O O O O Si O O O O O Si O O Hf O O O O O O O O Hf Hf O Hf O O Hf O O O O O O O O O Hf Hf Hf Hf Hf Hf Hf O Hf O O O O O Hf Hf Hf Hf O O O Hf O O O Hf O O O Hf O O O O O Hf Hf O O O O Hf O Hf O O Ra Be O O O O Be Ra Be Ra O O Be O O Ra", "tags": "0010100110000100011111110000010100001110001101101101011001100100011011102112212211121121212121122212121112211112112122112222112222121221121212211111111111111111", "positions_angstrom": [[4.132, 8.754, 6.021], [2.688, 8.373, 5.32], [10.456, 7.012, 13.308], [7.721, 10.191, 6.383], [9.31, 7.511, 12.252], [3.812, 10.216, 6.629], [1.936, 1.716, 6.14], [4.174, 2.873, 10.437], [3.03, 8.732, 12.58], [5.612, 3.394, 6.733], [0.353, 2.418, 8.23], [10.269, 0.332, 6.736], [8.254, 7.881, 8.557], [9.215, 2.484, 10.422], [8.756, 3.938, 7.992], [3.432, 5.638, 8.44], [9.342, 2.672, 8.823], [2.084, 1.407, 10.93], [0.971, 5.995, 12.515], [4.498, 0.371, 10.201], [4.128, 8.092, 11.602], [5.34, 5.178, 10.398], [7.154, 0.541, 10.847], [1.331, 6.23, 9.906], [0.407, 1.832, 6.691], [3.043, 1.366, 8.409], [9.001, 9.326, 8.54], [4.945, 4.82, 6.31], [0.233, 7.231, 5.641], [0.778, 8.35, 13.742], [9.237, 6.753, 6.08], [3.471, 7.766, 10.116], [8.638, 3.799, 6.365], [2.546, 6.866, 9.064], [3.883, 5.871, 6.885], [1.753, 7.31, 6.167], [0.677, 5.31, 11.06], [5.626, 0.204, 11.343], [5.358, 1.362, 12.524], [9.83, 2.774, 5.864], [2.514, 5.866, 5.989], [5.71, 3.415, 8.338], [1.289, 3.842, 11.045], [1.665, 2.573, 12.064], [7.04, 8.724, 6.163], [6.782, 3.125, 10.613], [9.913, 6.266, 14.595], [8.46, 1.379, 8.345], [5.49, 3.673, 9.875], [6.796, 0.147, 17.364], [4.424, 7.41, 6.909], [8.483, 6.494, 11.298], [5.634, 8.903, 5.359], [5.655, 5.488, 11.969], [7.829, 2.041, 11.173], [9.16, 6.843, 7.702], [8.917, 5.226, 5.652], [3.36, 1.487, 9.969], [7.941, 7.32, 10.017], [3.354, 1.25, 6.841], [6.888, 8.104, 7.685], [9.55, 5.35, 10.84], [7.098, 3.296, 6.068], [4.581, 2.198, 6.329], [8.854, 0.055, 7.495], [2.312, 10.314, 14.622], [5.431, 9.124, 11.684], [1.863, 7.658, 7.786], [7.222, 5.873, 12.099], [4.708, 6.745, 12.316], [2.347, 8.801, 14.07], [8.114, 7.74, 5.417], [9.352, 1.373, 23.483], [3.778, 9.979, 19.19], [5.478, 5.294, 19.317], [6.543, 1.37, 23.534], [9.352, 4.875, 23.481], [3.024, 2.918, 12.878], [1.613, 3.122, 21.722], [4.108, 8.371, 23.484], [6.328, 3.107, 18.137], [8.206, 4.874, 19.731], [5.051, 4.747, 17.011], [10.647, 10.12, 23.11], [8.783, 2.513, 17.114], [4.933, 2.751, 19.543], [4.103, 1.378, 23.479], [3.774, 3.382, 18.05], [7.98, 1.372, 22.011], [1.632, 10.068, 18.678], [4.144, 6.621, 21.525], [9.168, 9.864, 18.585], [9.358, 8.373, 23.484], [1.628, 2.052, 17.006], [5.289, 4.169, 12.891], [4.1, 4.875, 23.485], [6.542, 4.871, 23.535], [4.138, 3.128, 21.525], [6.999, 1.965, 16.528], [5.397, 6.622, 23.11], [7.196, 10.136, 19.19], [2.731, 4.873, 22.009], [9.052, 3.111, 19.002], [7.289, 6.494, 18.848], [9.793, 7.751, 16.125], [6.863, 3.122, 21.721], [10.65, 6.622, 23.106], [6.376, 6.233, 17.072], [5.977, 3.496, 15.526], [6.904, 0.944, 14.799], [8.088, 1.383, 19.912], [9.389, 3.121, 21.527], [4.028, 6.665, 19.368], [1.84, 3.045, 18.774], [7.98, 4.872, 22.01], [1.904, 0.113, 16.627], [9.392, 10.12, 21.526], [1.293, 4.872, 23.532], [5.214, 8.428, 19.0], [10.514, 0.004, 19.7], [1.292, 1.371, 23.538], [6.549, 8.373, 23.536], [6.866, 10.121, 21.718], [5.392, 3.122, 23.108], [0.288, 9.53, 16.294], [1.131, 6.76, 16.588], [6.868, 6.623, 21.724], [5.4, 10.12, 23.109], [1.616, 10.122, 21.722], [4.142, 10.119, 21.527], [7.68, 8.24, 19.915], [9.392, 6.623, 21.524], [2.663, 4.945, 19.883], [2.735, 8.373, 22.01], [2.729, 1.372, 22.011], [3.004, 1.589, 19.855], [2.794, 8.25, 19.951], [1.619, 6.624, 21.716], [8.84, 6.978, 17.707], [10.643, 3.121, 23.11], [5.416, 0.809, 19.528], [7.984, 8.372, 22.012], [1.299, 8.37, 23.533], [0.213, 1.911, 19.514], [1.252, 4.158, 15.114], [2.607, 6.96, 16.34], [7.928, 2.115, 12.753], [0.513, 2.281, 13.095], [8.402, 8.578, 15.083], [3.767, 10.18, 17.236], [4.438, 2.792, 12.397], [9.591, 0.197, 14.024], [6.679, 1.597, 13.487], [0.479, 6.635, 19.21], [0.21, 4.154, 18.447], [3.082, 7.836, 15.124], [5.022, 4.167, 14.5], [3.964, 4.881, 15.297], [3.585, 6.372, 17.459], [5.845, 8.721, 15.687]]}, "run_times": ["melt and quench of 2 cells with the learned potential PET-MAD, 64 runs (160 atoms): 2,158 to 6,108 s each on 4 vCPUs (AMD EPYC, Intel Xeon).", "r²SCAN relaxation, 128 runs (160 atoms): 242 to 1,417 s each on 16 vCPUs (AMD EPYC, Intel Xeon).", "HSE06 single point, 4 runs (160 atoms): 644 to 973 s each on 16 vCPUs (AMD EPYC, Intel Xeon)."]}